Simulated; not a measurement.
{"formula": "Li2ZrTiRh2Sn2", "space_group": "P-4m2", "property": "refractive index and optical absorption", "method": {"name": "r²SCAN by independent particles, moved to HSE06's gap, without excitons, local fields, phonons or spin–orbit coupling", "program": "dft", "known_error": "In our tests on 54 crystals with direct gaps over 1.2 eV, it missed the refractive index measured below the gap by 3% on average, while Abbe numbers were about a quarter too high, and absorption near the edge was often only half the measured."}, "notes": ["The onsets share the error of HSE06's gap. In our tests on 13 compounds of Ru, Rh or Os without moments, to which it gave under 2.3 eV, HSE06's gap was always wider than the measured one, by 0.35 eV on average.", "Coordinates of k are in the reciprocal axes of the conventional cell.", "The remaining notes are on the crystal's structure and ground state.", "In an intermetallic compound, boride, carbide or silicide of a transition metal, the gap in r²SCAN can be too wide as well as too narrow."], "structure": {"cell": {"a": 4.49, "c": 6.368}, "sites": [["Li", "2g", 0, 0.5, 0.264], ["Zr", "1a", 0, 0, 0], ["Ti", "1c", 0.5, 0.5, 0.5], ["Rh", "2g", 0, 0.5, 0.7422], ["Sn", "1b", 0.5, 0.5, 0], ["Sn", "1d", 0, 0, 0.5]], "relaxed_in": "r²SCAN", "starting_structure": "a calculated one from the Open Quantum Materials Database"}, "values": {"refractive_index_at_long_wavelengths": 4.13, "electronic_permittivity": 17.0, "refractive_index_at_589_nm": 6.7, "refractive_index_at_589_nm_by_polarisation": {"across c": 6.76, "along c": 6.58}, "birefringence_at_long_wavelengths": 0.011, "birefringence_at_589_nm": 0.187, "abbe_number": null, "onset_of_direct_absorption_at_1_per_μm_eV": 1.94, "onset_above_band_gap_eV": 0.4, "onset_of_direct_absorption_at_10_per_μm_eV": 2.05, "direct_absorption_at_589_nm_per_μm": 19, "efficiency_of_an_ideal_solar_cell_0.5_μm_thick_by_direct_absorption_percent": 19.4}, "ground_state": {"method": "r²SCAN", "program": "dft", "energy_above_hull_meV_per_atom": 7, "magnetic_order": "none"}, "notes_on_the_results": {"notes": ["Every transition is moved up by 0.32 eV, which makes the least direct gap 1.79 eV, as in HSE06. The band gap in HSE06 is 1.54 eV, and without phonons nothing is absorbed between the two.", "The transition across r²SCAN's least direct gap, at a point near k = (0.2, 0, 0), is forbidden or nearly so: its Kane energy 2|p|²/m is under 0.01 eV. The first transition at that point whose mean Kane energy is 1 eV or more lies 1.32 eV higher.", "The polarisations' onsets lie close together: their spread, from where one reaches 1 per μm to where all do, is 0.05 eV.", "Up to 9 eV, the mean ε₂, smoothed by 0.1 eV, has peaks of 31 at 2.4 eV, 22 at 4.3 eV and 21 at 4.8 eV.", "Light of 589 nm lies above the direct gap, so the index there is the real part of a complex one, which we haven't tested and which can change fast with the wavelength. The mean index doesn't rise from 656 nm to 486, where it is 5.51 and 4.88, so it has no Abbe number.", "Sunlight (AM1.5G) offers 27.6 mA/cm² above the band gap of 1.54 eV, of which a film 500 nm thick on a mirror, with no reflection at its front, absorbs 17.1 by direct transitions. With only the radiative loss of a perfect absorber with that gap, a film's efficiency would be 19.4%."]}, "run_times": {"this_property": ["HSE06 single point with band energies (8 atoms, 108 k-points, bands at 7 k-points): 14 s on 16 vCPUs (AMD EPYC).", "r²SCAN single point with independent-particle optics (8 atoms, 150 k-points, 75-point k-mesh for the optics, 93 bands, k·p interpolation between the k-points): 48 s on 4 vCPUs (Intel Xeon).", "r²SCAN single point with independent-particle optics (8 atoms, 150 k-points, 1 k-point for the optics, 32 empty bands): 20 s on 4 vCPUs (Intel Xeon).", "Together these used 8.3 vCPU-minutes."]}}